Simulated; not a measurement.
{"title": "Selective deposition: the packing of a layer of BuPO₃H₂ [butylphosphonic acid] on TiN(111), with a full layer of O in the places of the next N, and H on one O in three", "series": [{"series": "Selective deposition: a layer of BuPO₃H₂ [butylphosphonic acid] on each surface", "what_changes": "the surface"}, {"series": "Selective deposition: a layer of each inhibitor on TiN(111), with a full layer of O in the places of the next N, and H on one O in three", "what_changes": "the inhibitor"}], "layer": "a layer of whole BuPO₃H₂ molecules", "equation": "BuPO₃H₂ → BuPO₃H₂*", "notation": "A star marks what is bound to the surface.", "method": {"slab": "The slab was cut from the bulk crystal, with 7 atomic layers, of which 4 are Ti. The lowest 3 are held at the bulk's places. A held layer of O covers its back. Its pattern was then repeated in a wider cell. For this record DFT relaxed all but the 84 held atoms of the slab's 196 (Ti₈₄N₆₃H₇O₄₂), in a periodic cell of 13.69 by 13.69 Å at 120° (1.62 nm²) that is 32.5 Å high.", "dft": "Plane-wave PAW DFT, with a cutoff of 540 eV (around which the plane waves fade out), a 2×2 mesh of k-points shifted from Γ by 0.5 and 0.5 of a step, Gaussian smearing of 0.2 eV and a dipole correction. Each gas is one molecule in a box, at the same cutoff. Structures were converged on r²SCAN+rVV10's own forces, nearly always to 0.04 eV/Å, and to 0.1 unless a doubt says otherwise, by our optimiser, in which a learned potential only chooses the next point. Each energy is then a single point with a search for lower electronic states, magnetic ones included. The values in optB88-vdW, rev-vdW-DF2 and RPBE are such single points on r²SCAN+rVV10's structures, and not those methods' own minima or saddles. RPBE has no dispersion term, so can put a state that dispersion binds, as it does a large adsorbed molecule, far too high.", "form": "Its form is the adsorbed molecule's, with no further reaction.", "search": "Molecules were added one at a time, from 885 starts in all, which the potential PET-MAD (PET-MAD-S 1.6, learned from r²SCAN without spin), with D3(BJ) added, relaxed and ranked. The molecules could change their sites, and evenly spaced starts were tried too. The best were also annealed from 450 K with a second learned potential. At each listed coverage DFT took a few steps from the best few of each search, and relaxed the lowest. A lower packing may exist."}, "known_errors": ["This method's transition states missed our check against measurements: r²SCAN+rVV10 put 18 of 19, mostly of small molecules on silicon and metals, lower against the gas than experiments do, and was off by 0.38 eV on average (76% of their mean size, or 3.7 decades in a rate at 250 °C), and rev-vdW-DF2 by 0.30 eV (59%). A second check judged r²SCAN+rVV10's mean errors by pass marks that we fixed beforehand. Its measurements are mostly of small molecules, and its desorptions mostly of weakly bound ones, near 200 K. The 55 free-energy barriers to desorption from metals were 22% off, mostly too high, which passes, but is no better than guessing one value for all (rev-vdW-DF2 was 30% off, mostly too low, and misses). Without Au and Ag r²SCAN+rVV10's error is 32%, which would miss. The 31 on bare oxides and graphite were 18% off, which passes (rev-vdW-DF2 was 29% off, and misses). The 20 prefactors of desorption were 1.5 decades off, mostly too high, which only just passes, but is no better than guessing one value for all. The 16 free-energy barriers to a first reaction on metals were 26% off, mostly too low, which misses (rev-vdW-DF2 was 26% off, mostly too low, and misses). The 14 free-energy barriers to a layer's decomposition on metals were 51% off, mostly too high, which misses, and is no better than guessing one value for all (rev-vdW-DF2 was 50% off, and misses). The worst was four times too high, in a perfect layer that left its fragments no free site, and 3 more layers gave no value. The 10 chances that a precursor reacts at a collision were 4.2 decades off, too high in 8, which misses, and is no better than guessing one value for all (rev-vdW-DF2 was 4.0 decades off, too high in 8, and misses). About half of those references are our estimates from the dose that saturates a face, whereas the calculation is for its best site. The 12 chances that H₂ or CH₄ reacts at a collision with a metal were 1.6 decades off, too high in 12, which passes (rev-vdW-DF2 was 1.0 decades off, too high in 10, and passes). The 43 full layers' densities were 27% off, which misses. On metals the outcome was right for 42 of 43 molecules that react on heating, and 18 of 27 that leave whole, which misses. Another 5 of its slowest cases hadn't ended. No rate was checked for a precursor of Mo, Ru or Hf, on a native oxide, or for any precursor on a layer.", "Of 30 random early layers that were searched again, twice as hard and from another seed, 28 (nine on conductors) were compared in r²SCAN+rVV10, as the other two had since been given another form. The full layer's count changed in 10 (36%), by one molecule in seven and by two in three, so its density is rough. At the same coverage the mean energy of adding moved by 0.05 eV on average (4% of its mean size), either way. The first molecule's moved by over 0.1 eV in five, and by 0.69 eV (32%) at most.", "The full, ordered layer is an idealised ending.", "Every molecule takes one form, that of the first on the clean face, and counts only if it lies about as close to the face as that. Later reactions, such as further bonds to the face or cross-links, are left out, as are the barriers to adding each molecule. The cell holds a whole number of molecules, so the density comes in steps of 0.62 per nm². A real layer has disorder and gaps that so small a cell can't show.", "Energies are electronic ones, extrapolated to no smearing, with no zero-point, thermal or entropy terms and no spin–orbit coupling. They hold for this slab and coverage, and the slab's size wasn't varied for this case.", "These are calculated steps on ideal slabs, and no forecast of whether or where a film grows, even where the methods agree. A rule that we built on such steps called 22 of 50 published cases of selective deposition rightly (44%), where always saying “no selectivity” gets 25.", "Our oxidised TiN ends in a closed, ordered layer, in which each O is bonded to three Ti, with no terminal OH or open Ti. In r²SCAN+rVV10 at 250 °C, eight inhibitors reacted 3 to 26 decades more slowly on it than on our amorphous TiO₂, so a real, disordered oxide on TiN may be far more reactive."], "coverages": {"about": "An energy of adding is the equation's, for each molecule that was added since the row before, and is negative where that is favourable. Heights are those of each molecule's top atom above the clean face's four highest heavy atoms. The hidden share and the widest opening (a circle's diameter) are of the molecules' van der Waals spheres, seen from straight above. The spacing is the mean distance to the nearest molecule's foot. Charges are Bader's, for each molecule's largest fragment. All but the energies are r²SCAN+rVV10's.", "in_order": [{"molecules": 0, "per_nm2": 0.0, "protons_on_the_face": {"O–H": 7}, "dipole_e_Å": 2.15, "work_function_eV": 3.52}, {"molecules": 1, "per_nm2": 0.6, "energy_of_adding_eV": {"r²SCAN+rVV10": -1.58, "rev-vdW-DF2": -1.44, "optB88-vdW": -1.64, "RPBE": -0.2}, "bonds_to_the_face": "none", "hydrogen_bonds": {"the face's O–H to its O": {"for_each_molecule": 1.0, "mean_Å": 1.53}, "its O–H to the face's O": {"for_each_molecule": 1.0, "mean_Å": 1.53}}, "heights_Å": [4.7], "spacing_Å": 13.7, "hidden_share": 0.25, "widest_opening_Å": 8.9, "charge_e": 0.0, "protons_on_the_face": {"O–H": 7}, "dipole_e_Å": 2.12, "work_function_eV": 3.57}, {"molecules": 2, "per_nm2": 1.2, "bonds_to_the_face": "none", "hydrogen_bonds": {"the face's O–H to its O": {"for_each_molecule": 1.5, "mean_Å": 1.8}, "its O–H to the face's O": {"for_each_molecule": 1.0, "mean_Å": 1.48}}, "heights_Å": [4.7, 5.0], "spacing_Å": 5.0, "hidden_share": 0.48, "widest_opening_Å": 6.9, "charge_e": -0.01, "protons_on_the_face": {"O–H": 7}, "dipole_e_Å": 2.0, "work_function_eV": 3.69}, {"molecules": 3, "per_nm2": 1.8, "bonds_to_the_face": "none", "hydrogen_bonds": {"the face's O–H to its O": {"for_each_molecule": 1.7, "mean_Å": 1.82}, "its O–H to the face's O": {"for_each_molecule": 1.0, "mean_Å": 1.49}}, "heights_Å": [4.6, 4.7, 5.0], "spacing_Å": 5.1, "hidden_share": 0.72, "widest_opening_Å": 4.5, "charge_e": 0.0, "protons_on_the_face": {"O–H": 7}, "dipole_e_Å": 1.9, "work_function_eV": 3.81}, {"molecules": 4, "per_nm2": 2.5, "bonds_to_the_face": "none", "hydrogen_bonds": {"the face's O–H to its O": {"for_each_molecule": 1.0, "mean_Å": 1.7}, "its O–H to the face's O": {"for_each_molecule": 1.8, "mean_Å": 1.54}}, "formulas_after_protons_moved": {"PC₄H₁₁O₃": 3, "PC₄H₁₂O₃": 1}, "heights_Å": [4.8, 5.3, 8.0, 8.5], "spacing_Å": 4.5, "hidden_share": 0.76, "widest_opening_Å": 2.8, "charge_e": 0.18, "protons_on_the_face": {"O–H": 6}, "dipole_e_Å": 2.28, "work_function_eV": 3.39}, {"molecules": 5, "per_nm2": 3.1, "bonds_to_the_face": "none", "hydrogen_bonds": {"the face's O–H to its O": {"for_each_molecule": 1.0, "mean_Å": 1.68}, "its O–H to the face's O": {"for_each_molecule": 1.6, "mean_Å": 1.54}}, "formulas_after_protons_moved": {"PC₄H₁₁O₃": 4, "PC₄H₁₂O₃": 1}, "heights_Å": [5.0, 6.2, 8.5, 8.5, 8.6], "spacing_Å": 4.1, "hidden_share": 0.88, "widest_opening_Å": 2.8, "charge_e": 0.14, "protons_on_the_face": {"O–H": 6}, "dipole_e_Å": 2.31, "work_function_eV": 3.35}, {"molecules": 6, "per_nm2": 3.7, "bonds_to_the_face": "none", "hydrogen_bonds": {"the face's O–H to its O": {"for_each_molecule": 0.8, "mean_Å": 1.48}, "its O–H to the face's O": {"for_each_molecule": 1.5, "mean_Å": 1.53}}, "formulas_after_protons_moved": {"PC₄H₁₁O₃": 5, "PC₄H₁₂O₃": 1}, "heights_Å": [8.0, 8.1, 8.3, 8.3, 8.7, 8.7], "spacing_Å": 4.0, "hidden_share": 0.92, "widest_opening_Å": 3.0, "charge_e": 0.13, "protons_on_the_face": {"O–H": 6}, "dipole_e_Å": 2.52, "work_function_eV": 3.12}, {"molecules": 7, "per_nm2": 4.3, "bonds_to_the_face": "none", "hydrogen_bonds": {"the face's O–H to its O": {"for_each_molecule": 1.0, "mean_Å": 1.49}, "its O–H to the face's O": {"for_each_molecule": 1.1, "mean_Å": 1.6}}, "heights_Å": [8.1, 8.3, 8.3, 8.4, 8.5, 8.6, 8.6], "spacing_Å": 4.1, "hidden_share": 0.99, "widest_opening_Å": 0.5, "charge_e": 0.01, "protons_on_the_face": {"O–H": 7}, "dipole_e_Å": 2.5, "work_function_eV": 3.13}, {"molecules": 8, "per_nm2": 4.9, "is": "the full layer", "bonds_to_the_face": "none", "hydrogen_bonds": {"the face's O–H to its O": {"for_each_molecule": 0.6, "mean_Å": 1.66}, "its O–H to the face's O": {"for_each_molecule": 1.4, "mean_Å": 1.51}}, "formulas_after_protons_moved": {"PC₄H₁₂O₃": 2, "PC₄H₁₁O₃": 6}, "heights_Å": [8.8, 8.8, 8.9, 8.9, 8.9, 9.0, 9.0, 9.1], "spacing_Å": 3.7, "hidden_share": 1.0, "widest_opening_Å": 0.2, "charge_e": 0.18, "protons_on_the_face": {"O–H": 5}, "dipole_e_Å": 2.49, "work_function_eV": 3.15}, {"molecules": 9, "per_nm2": 5.5, "is": "one more than the full layer", "bonds_to_the_face": "none", "hydrogen_bonds": {"the face's O–H to its O": {"for_each_molecule": 0.9, "mean_Å": 1.65}, "its O–H to the face's O": {"for_each_molecule": 0.4, "mean_Å": 1.61}}, "formulas_after_protons_moved": {"PC₄H₁₁O₃": 6, "PC₄H₁₀O₃": 2, "PC₄H₁₂O₃": 1}, "heights_Å": [8.9, 9.2, 9.2, 9.3, 9.4, 9.4, 9.6, 9.8, 9.8], "spacing_Å": 3.4, "hidden_share": 1.0, "widest_opening_Å": 0.0, "charge_e": -0.08, "protons_on_the_face": {"O–H": 8}, "dipole_e_Å": 2.59, "work_function_eV": 3.04}]}, "full_layer": {"criterion": "By our own criterion the layer is full once further molecules would each gain over 0.5 eV less than the first, on average. That is the least limit that we use.", "molecules": 8, "per_nm2": 4.9, "count_by_each_method_among_the_listed_coverages": {"r²SCAN+rVV10": 8, "rev-vdW-DF2": 8, "optB88-vdW": 8, "RPBE": 6}}, "values": [{"quantity": "the energy of adding the first molecule", "eV": {"r²SCAN+rVV10": -1.58, "rev-vdW-DF2": -1.44, "optB88-vdW": -1.64, "RPBE": -0.2}, "agreement": "The slab's 3 methods with dispersion agree on the sign, and span 0.20 eV, or 13% of r²SCAN+rVV10's value. RPBE, without dispersion, has the same sign as r²SCAN+rVV10."}, {"quantity": "the mean energy of adding a molecule, up to the full layer", "eV": {"r²SCAN+rVV10": -1.81, "rev-vdW-DF2": -1.67, "optB88-vdW": -1.94, "RPBE": -0.14}, "agreement": "The slab's 3 methods with dispersion agree on the sign, and span 0.27 eV, or 15% of r²SCAN+rVV10's value. RPBE, without dispersion, has the same sign as r²SCAN+rVV10."}], "desorption": {"about": "Rates are by transition-state theory, from each named method's energies on r²SCAN+rVV10's structures, with a value for each temperature. The spread is the range of the methods' logarithms. rev-vdW-DF2 and optB88-vdW are close kin, so their agreement shows little. Gases are ideal, with their translation, rigid rotation, symmetry number and spin. Calculated vibrations are r²SCAN+rVV10's harmonic ones, of the whole molecule and of the surface's light atoms that it engages. A small imaginary one counts as real, and any under 50 cm⁻¹ is raised to that. Every site is taken to cover 0.2 nm², to match the calculated one, to ignore its neighbours and to trap each molecule that strikes it while it's empty. Desorption follows from that by detailed balance. “At once” marks a constant over kT/h, about 10¹³ s⁻¹, where this theory fails and no spread is given. Tunnelling, other conformers and a weakly bound molecule's free gliding are left out, so the spread isn't the whole error. These are single steps on an ideal face, and not rates of growth. The rates below, of a molecule alone and from the full layer, both take the vibrations of a lone molecule on the clean face.", "celsius": [150, 250, 350, 450], "log10_per_second_alone": {"r²SCAN+rVV10": [1.1, 4.7, 7.1, 8.8], "rev-vdW-DF2": [2.8, 6.1, 8.3, 9.8], "optB88-vdW": [0.4, 4.1, 6.6, 8.4], "spread": [2.4, 2.0, 1.7, 1.4]}}, "notes": ["On a 3×3 mesh of k-points, r²SCAN+rVV10 moves the first molecule's energy by +0.01 eV (0%).", "On a 3×3 mesh of k-points, r²SCAN+rVV10 moves the full layer's mean energy by +0.00 eV (0%)."], "structure": {"about": "The full layer as r²SCAN+rVV10 relaxed it, in Å, without the hydrogens on carbon. The vacuum lies along +z.", "cell_in_the_plane": [[13.69, 0.0], [-6.84, 11.85]], "molecules": ["C 0.30 8.31 23.43; C 1.29 8.21 22.29; C 0.70 7.56 21.04; C 1.71 7.49 19.90; P 1.17 6.57 18.47; O 0.04 7.33 17.77; O 2.39 6.30 17.56; O 0.68 5.25 19.08; H 2.58 6.83 16.70; H 0.64 4.32 18.59", "C 6.73 1.38 23.21; C 7.23 0.22 22.36; C 7.06 0.47 20.86; C 7.51 -0.73 20.04; P 7.46 -0.54 18.26; O 8.24 0.67 17.81; O 8.10 -1.87 17.74; O 5.96 -0.47 17.85; H 8.46 -1.81 16.79; H 5.82 -0.78 16.90", "C 5.54 5.58 23.57; C 6.45 5.38 22.37; C 5.80 4.56 21.25; C 6.74 4.41 20.06; P 6.05 3.80 18.54; O 4.94 4.67 17.98; O 7.28 3.68 17.63; O 5.48 2.36 18.86; H 7.11 3.81 16.62; H 4.76 2.09 18.24", "C 4.73 10.16 23.26; C 5.74 9.84 22.16; C 5.08 9.33 20.89; C 6.11 9.00 19.80; P 5.44 8.01 18.49; O 4.37 8.79 17.68; O 6.58 7.50 17.59; O 4.74 6.83 19.21; H 6.29 7.14 16.66; H 4.74 5.94 18.66", "C 9.68 6.82 23.59; C 10.67 6.68 22.45; C 10.07 6.06 21.19; C 11.09 5.98 20.06; P 10.51 5.27 18.53; O 9.43 6.12 17.91; O 11.79 5.12 17.67; O 10.02 3.83 18.86; H 11.75 5.40 16.68; H 10.54 3.12 18.34", "C 2.32 -0.56 23.48; C 3.35 -0.75 22.37; C 2.82 -1.58 21.21; C 3.86 -1.74 20.10; P 3.14 -2.32 18.56; O 2.44 -1.17 17.86; O 4.31 -2.93 17.74; O 2.16 -3.46 18.96; H 4.13 -3.16 16.76; H 2.29 -4.36 18.49", "C 1.22 4.31 23.56; C 2.22 4.14 22.43; C 1.69 3.23 21.32; C 2.67 3.12 20.16; P 1.95 2.24 18.77; O 0.72 2.92 18.27; O 3.04 2.11 17.64; O 1.73 0.80 19.34; H 2.63 2.20 16.71; H 1.93 0.03 18.70", "C 10.42 2.40 23.27; C 11.58 2.10 22.33; C 11.13 1.48 21.01; C 12.31 1.18 20.09; P 11.85 0.86 18.39; O 11.52 2.13 17.65; O 13.04 0.03 17.82; O 10.62 -0.11 18.47; H 13.25 0.04 16.83; H 9.76 0.29 18.12"], "atoms_of_the_face_that_they_are_bonded_to": "H 4.64 9.20 16.78; H 0.05 7.59 16.77"}, "run_times": ["search for a layer's packing with the learned potential PET-MAD and D3(BJ), 9 runs (215 to 367 atoms): 856 to 2,710 s each on 32 vCPUs (AMD EPYC, Intel Xeon).", "r²SCAN+rVV10 relaxation, with the learned potential PET-MAD choosing the steps, 2 runs (196 atoms): 140 to 796 s each on 16 vCPUs (AMD EPYC, Intel Xeon).", "r²SCAN+rVV10 single point, with a search for lower electronic states, 2 runs (196 atoms): 1,645 to 3,623 s each on 16 vCPUs (AMD EPYC, Intel Xeon).", "anneals by molecular dynamics, and relaxations with a learned potential, and not DFT, 9 runs (215 to 367 atoms): 159 to 289 s each on one shared H100.", "r²SCAN+rVV10 start of a relaxation, with the learned potential PET-MAD choosing the steps, 45 runs (215 to 367 atoms): 176 to 2,276 s each on 32 vCPUs (AMD EPYC, Intel Xeon).", "r²SCAN+rVV10 single point, with a search for lower electronic states, 11 runs (196 to 367 atoms): 1,113 to 4,091 s each on 32 vCPUs (AMD EPYC, Intel Xeon).", "r²SCAN+rVV10 relaxation of a molecule in the DFT code, with the learned potential PET-MAD choosing the steps (19 atoms): 40 s on 8 vCPUs (AMD EPYC).", "r²SCAN+rVV10 single point of a molecule in the DFT code, with a search for lower electronic states (19 atoms): 58 s on 8 vCPUs (AMD EPYC).", "search for a layer's weakest molecule with the learned potential PET-MAD and D3(BJ) (348 atoms): 342 s on 16 vCPUs (Intel Xeon).", "r²SCAN+rVV10 relaxation, with the learned potential PET-MAD choosing the steps (329 atoms): 483 s on 32 vCPUs (AMD EPYC).", "rev-vdW-DF2 single point, with a search for lower electronic states (196 atoms): 2,943 s on 16 vCPUs (Intel Xeon).", "optB88-vdW single point, with a search for lower electronic states (196 atoms): 3,287 s on 16 vCPUs (Intel Xeon).", "RPBE single point, with a search for lower electronic states (196 atoms): 810 s on 16 vCPUs (AMD EPYC).", "rev-vdW-DF2 single point, with a search for lower electronic states, 10 runs (215 to 367 atoms): 607 to 2,305 s each on 32 vCPUs (AMD EPYC, Intel Xeon).", "optB88-vdW single point, with a search for lower electronic states, 10 runs (215 to 367 atoms): 490 to 2,876 s each on 32 vCPUs (AMD EPYC, Intel Xeon).", "RPBE single point, with a search for lower electronic states, 10 runs (215 to 367 atoms): 618 to 1,769 s each on 32 vCPUs (AMD EPYC, Intel Xeon).", "rev-vdW-DF2 single point of a molecule in the DFT code, with a search for lower electronic states (19 atoms): 37 s on 8 vCPUs (AMD EPYC).", "optB88-vdW single point of a molecule in the DFT code, with a search for lower electronic states (19 atoms): 42 s on 8 vCPUs (AMD EPYC).", "RPBE single point of a molecule in the DFT code, with a search for lower electronic states (19 atoms): 25 s on 8 vCPUs (AMD EPYC).", "a run of the DFT code that needed more memory (215 atoms): 3,938 s on 32 vCPUs (Intel Xeon).", "r²SCAN+rVV10 single point, with a search for lower electronic states, 2 runs (215 to 348 atoms): 2,395 to 2,830 s each on 60 vCPUs (Intel Xeon)."]}